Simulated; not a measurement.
{"formula": "Sr3MoO6", "space_group": "P2_1/c", "property": "vacancy", "of": {"defect": "Mo vacancy", "charge": 0}, "method": {"name": "r²SCAN supercell, relaxed in a fixed cell", "program": "dft", "known_error": "In 25 pure metals the vacancy's energy was 0.3 eV from the measured one on average and up to 1.1 eV off, and five vacancies other than O's in compounds with a gap were 0.2 to 1.1 eV too low; no alloy or metallic compound was checked, and of magnetic compounds only two oxides, whose O vacancies were 0.3 and 0.9 eV too high."}, "notes": ["Only the neutral defect was calculated, though in a crystal with a gap a charged one may cost less.", "The remaining notes are on the crystal's structure and ground state.", "The gap in r²SCAN is typically 20 to 30% too narrow, by our tests."], "caution": "Some of these results are doubtful; see the notes after them.", "structure": {"cell": {"a": 5.809, "b": 6.07, "c": 10.154, "beta": 124.84}, "sites": [["Sr", "2a", 0, 0, 0], ["Sr", "4e", 0.2598, 0.0532, 0.7453], ["Mo", "2d", 0.5, 0, 0.5], ["O", "4e", 0.1805, 0.0465, 0.2828], ["O", "4e", 0.2752, 0.6727, 0.0449], ["O", "4e", 0.3989, 0.2369, 0.0646]], "relaxed_in": "r²SCAN", "starting_structure": "a calculated one from the Alexandria database"}, "values": {"formation_energy_with_its_atom_put_in_its_element_eV": null, "element_as": null, "change_of_net_moment_muB": null}, "ground_state": {"method": "r²SCAN", "program": "dft", "energy_above_hull_meV_per_atom": 13, "magnetic_order": "none"}, "notes_on_the_results": {"notes": ["Those differ slightly, which adds to the error of any difference between the runs, and can by itself fail a check.", "Its energy isn't settled. Of the 47 atoms over 5.0 Å away, it moves 19 by more than the 0.5 Å that is allowed. The largest such move is O's 0.87 Å, so the supercell may be too small for it, or the crystal unstable. The crystal itself has a lower form, into which the defect lets it relax. With the atom put back, the supercell of 80 atoms relaxes to 5 meV per atom under the crystal, or 0.39 eV in all. There O has moved furthest, by 0.66 Å, and to within 0.1 Å the space group is P2_1/c. In a supercell of 80 atoms that repeats every 11.6 Å, the calculation gave 12.97 eV for the vacancy, against bcc Mo (space group Im-3m). The vacancy is set against the supercell relaxed without it, which lies 0.39 eV under the undistorted crystal. A lone vacancy's energy in this crystal may be very different, so nothing here counts as a value. A learned potential (PET-OMat) gave DFT its first guess. Nine further starting structures for DFT had a new bond or two between the vacancy's anions, or one anion moved into the empty site. One of the first kind gave the lowest form. Its lead over the other forms may include the crystal's own gain.", "The remaining notes are on the crystal's structure and ground state.", "The crystal lies 13 meV per atom above another structure of this formula, one built by analogy with a form of Sr₃WO₆, in space group P1."]}, "run_times": {"this_property": ["The learned potential PET-OMat, relaxations of a supercell with a vacancy (79 atoms, 1 defect position): 2.5 min on 16 vCPUs (AMD EPYC).", "r²SCAN relaxation in a fixed cell, 18 runs (6 k-points): from 37 s (79 atoms, 15 steps) to 2.2 min (79 atoms, spin-polarised, 12 steps) on 16 vCPUs, summing to 24 min.", "r²SCAN single point, 28 runs: from 24 s to 66 s (both of those: 79 atoms, 6 k-points, spin-polarised) on 16 vCPUs, summing to 19 min.", "r²SCAN single point, 2 runs (20 atoms): 12 s (24 k-points) and 20 s (64 k-points) on 4 vCPUs (AMD EPYC).", "r²SCAN single point, 3 runs (79 atoms, 6 k-points, spin-polarised): 2.4 to 2.9 min each on 16 vCPUs (AMD EPYC), summing to 8.2 min.", "Together these used 15 vCPU-hours.", "Its runs, timed or not, include those on the perfect crystal, but not any shared ones behind its element's energy."]}}